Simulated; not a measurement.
{"formula": "Co3B7O13Cl", "space_group": "R3c", "property": "surface energy and band edges", "of": {"face": "(1 0 -1 4)", "terminations": ["2 O, with Cl at 0.37 Å beneath it as cut", "O, with O at 0.24 Å and BO2 at 0.68 Å beneath it as cut"]}, "method": {"name": "r²SCAN+U (U = 2.3 eV on Co) on a slab", "program": "dft"}, "notes": ["The cut breaks 5.8 B–O (1.45 to 1.50 Å), 3.9 Co–Cl (2.52 Å) and 3.9 Co–O (2.03 to 2.08 Å) bonds per nm², for the two new faces together.", "The slab's two sides differ, so its energy and stress are their means, and any pair of numbers is in the order of the terminations.", "With a U, the d or f electrons at a face may have several states, and no other was sought.", "The slab is bare and stoichiometric. A learned potential (PET-OMat) chose its cut.", "The remaining notes are on the crystal's structure and ground state.", "In our tests on oxides, the gap in r²SCAN with a U missed measured ones by 0.5 eV on average, and was about as often too wide as too narrow.", "r²SCAN+U can choose the wrong magnetic order, or give one to a crystal that really has none."], "caution": "Some of these results are doubtful; see the notes after them.", "structure": {"cell": {"a": 8.546, "c": 21.026}, "sites": [["Co", "18b", 0.0384, 0.5177, 0], ["B", "6a", 0, 0, 0.1085], ["B", "18b", 0.0037, 0.5017, 0.2564], ["B", "18b", 0.1019, 0.2043, 0.4783], ["O", "6a", 0, 0, 0.4956], ["O", "18b", 0.0002, 0.1601, 0.6115], ["O", "18b", 0.0229, 0.2212, 0.9191], ["O", "18b", 0.0259, 0.4377, 0.6949], ["O", "18b", 0.0709, 0.3759, 0.1372], ["Cl", "6a", 0, 0, 0.2736]], "relaxed_in": "r²SCAN+U (U = 2.3 eV on Co)", "starting_structure": "a calculated one from the Materials Project", "slab": {"atoms": 240, "thickness_A": 21.4, "surface_cell": {"a": 8.55, "b": 12.1, "gamma": 90.0}}}, "values": {"mean_surface_energy_J_per_m2": null, "ionisation_energy_eV": null, "electron_affinity_eV": null}, "ground_state": {"method": "r²SCAN+U", "program": "dft", "energy_above_hull_meV_per_atom": 0, "magnetic_order": "antiferromagnetic"}, "notes_on_the_results": {"notes": ["As cut, the slab has an electric field inside, from a polar cut or from charge that passes between its sides, and it wasn't relaxed. Another termination of this face needn't have one. Such a field tilts a slab's levels, and makes its energy depend on its thickness. So its figures are unreliable, and none is given as a value."], "on_the_method": {"known_error": "None applies, since it gives no value."}}, "run_times": {"this_property": ["The learned potential PET-OMat, first guess at the structure, which DFT may not use (48 atoms): 14 s on 4 vCPUs (Intel Xeon).", "The learned potential PET-OMat, screening and relaxations of candidate slabs, 8 runs: from 10 s (at most 96 atoms) to 17 min (at most 200 atoms, 9 faces) on 16 vCPUs, summing to 38 min.", "r²SCAN+U single point, 21 runs (spin-polarised): from 60 s (48 atoms, 36 k-points) to 97 min (144 atoms, 49 k-points, cell with vacuum) on 16 vCPUs (Intel Xeon), summing to 8.1 h.", "r²SCAN+U single point, 5 runs (spin-polarised, cell with vacuum): from 53 min (240 atoms, 28 k-points) to 4.4 h (240 atoms, 35 k-points) on 32 vCPUs (Intel Xeon), summing to 9.2 h.", "r²SCAN+U relaxation in a fixed cell, 3 runs (spin-polarised): from 2.5 min (48 atoms, 36 k-points, 6 steps) to 41 min (240 atoms, 4 k-points, cell with vacuum, 14 steps) on 16 vCPUs (Intel Xeon), summing to 64 min.", "r²SCAN+U single point with band energies, 2 runs (spin-polarised): 39 s (48 atoms, 16 k-points, bands at 1 k-point) and 22 min (240 atoms, 6 k-points, bands at 17 k-points, cell with vacuum) on 16 vCPUs (Intel Xeon).", "HSE06 single point (48 atoms, 16 k-points, spin-polarised): 6.1 min on 16 vCPUs (Intel Xeon).", "HSE06 single point, with its SCF unconverged (144 atoms, 2 k-points, spin-polarised, cell with vacuum): 44 min on 32 vCPUs (Intel Xeon).", "HSE06 single point (144 atoms, 2 k-points, spin-polarised, cell with vacuum): 9.4 h on 32 vCPUs (Intel Xeon).", "Together these used 784 vCPU-hours.", "These runs were for 7 cuts of its faces together."]}}